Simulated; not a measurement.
{"formula": "Ti11Ir4Ga9", "space_group": "Cmmm", "property": "Bader charges", "method": {"name": "r²SCAN, with Bader's analysis of the density", "program": "our DFT code", "known_error": "In our tests on over 100 crystals, our DFT code's and VASP's mean charges of an element differed by 0.01 e in the median, and by about 0.3 e at most, in perchlorates, where our DFT code's match a calculation with all the electrons."}, "notes": ["Sites are numbered by element in the order of the structure's list, and are given only where an element's atoms differ by 0.05 e or more.", "A Bader charge is not an oxidation state: in a salt it's usually smaller, and in an alloy it also counts how the atoms share the space.", "Our own script averages the atoms' charges, and gives any maximum of the density on a bond between two like atoms of a non-metal or metalloid to those atoms.", "Electrons between the atoms, as in an electride, count as an atom's unless the density has a maximum there.", "The values leave out spin–orbit coupling.", "The remaining notes are on the crystal's structure and ground state.", "r²SCAN can give a metal moments that are too large, or that the real one lacks, and can choose the wrong order."], "caution": "The crystal's structure or ground state is in some doubt; see the notes after the results.", "values": {"mean_charges_e": {"Ti": 1.23, "Ir": -1.83, "Ga": -0.68}, "charges_of_unlike_sites_e": {"Ti1": 1.06, "Ti2": 1.48, "Ti3": 0.95, "Ti4": 1.47, "Ti5": 1.16, "Ga1": -0.24, "Ga2": -0.76, "Ga3": -0.72}, "mean_basin_volumes_Å3": {"Ti": 11.1, "Ir": 21.9, "Ga": 18.9}}, "structure": {"cell": {"a": 12.924, "b": 19.892, "c": 2.951}, "sites": [["Ti", "2a", 0, 0, 0], ["Ti", "4g", 0.3038, 0, 0], ["Ti", "4i", 0, 0.1618, 0], ["Ti", "4i", 0, 0.3775, 0], ["Ti", "8p", 0.2258, 0.1823, 0], ["Ir", "8q", 0.1615, 0.3967, 0.5], ["Ga", "2c", 0.5, 0, 0.5], ["Ga", "8q", 0.1016, 0.2671, 0.5], ["Ga", "8q", 0.1378, 0.0754, 0.5]], "relaxed_in": "r²SCAN", "starting_structure": "a calculated one from the Alexandria database"}, "ground_state": {"method": "r²SCAN", "program": "our DFT code", "energy_above_hull_meV_per_atom": 40, "magnetic_order": "antiferromagnetic", "kind_of_order_is_decided_in_this_method": false}, "notes_on_the_results": {"notes": ["The remaining notes are on the crystal's structure and ground state.", "The crystal's relaxation moved far from the starting structure.", "The magnetic order is undecided, since the lowest states are too close to rank with confidence."]}, "run_times": {"this_property": ["Our DFT code, r²SCAN single point with Bader charges (48 atoms, 120 k-points, spin-polarised): 10 min on 16 vCPUs (Intel Xeon)."]}}